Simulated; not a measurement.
{"material": "amorphous Al₀.₇Si₀.₃O₁.₆₅ on Ge", "family": "amorphous insulators on silicon, germanium and other cubic channels", "design": {"channel": "Ge", "host": "Al", "guest": "Si", "share": 0.3, "nitrogen": 0}, "what": "one cell of amorphous Al₀.₇Si₀.₃O₁.₆₅", "formula": "Al32O76Si14", "method": "Quenched from the melt with the learned potential PET-MAD, which also gave the vibrations, and relaxed with its cell in r²SCAN (our DFT code). The gap with vibrations is from one snapshot, so its difference from the gap at rest is noisy. A gap is at Γ. It passes over one filled level for every 20 anions, and up to as many empty ones that are spread over fewer than ten atoms. Our DFT code is version 0.2.0, and VASP is version 6.6.1, in our patched build r10. PET-MAD gives forces in two ways, as the gradient of its energy and by a quicker direct prediction, which needn't agree with it. This cell was quenched with the gradient, and the glasses in the method's own check against measurements with the direct forces. The optical permittivity is from r²SCAN in VASP.", "check_against_measurements": {"summary": "This method failed its check, against internal photoemission from one group on 12 channels and photoemission from seven groups on silicon. Between channels, a change in the insulator's conduction edge over the channel's valence edge was 0.68 eV off (root mean square), where 0.5 was allowed and predicting no change gives 0.70. A change of insulator was 0.69 eV off for electrons, against 0.64, and 0.87 for holes, against 0.92. Without silica, both were about twice as far off as predicting no change. Against internal photoemission, the conduction edges of insulators other than silica lay 0.5 eV too low on silicon, on average, and 0.5 eV too high on germanium. Barriers for holes were 0.7 eV too high on average, and Al₂O₃'s and HfO₂'s on silicon 0.9 to 2.3 eV too high. Nine of the alloy channels weren't compared, SiGe among them. The channel's gap, which the barrier for electrons subtracts, is unchecked, as are the density, the permittivity and the bonds.", "properties": {}}, "caveats": ["By our own rule, a cell is partly crystallised if its cations' strongest Bragg peak is over half a perfect crystal's. Glassy ones have 0.15 to 0.4 of it, and some lie between.", "The hybrid's gaps of these glasses can miss those of real films by about 2 eV either way. Silica's is 9.9 eV against a measured 8.9 (Afanas'ev and Stesmans, 2000)."], "quench_ps": 13.8, "partly_crystallised": false, "density_g_cm3": 2.526, "optical_permittivity_zz": 2.371, "gap_ev": {"r2scan": 4.89, "hse06": 5.997, "dielectric_dependent_pbe0": 8.481, "dielectric_dependent_pbe0_with_vibrations": 8.183}, "cations": {"Al": {"anions_around": 4.25, "median_bond_angstrom": 1.785}, "Si": {"anions_around": 4.0, "median_bond_angstrom": 1.615}}, "largest_force_left_ev_angstrom": 0.055, "structure_from_learned_potential": {"lattice_angstrom": [[11.782, 0.0, 0.0], [0.0, 11.782, 0.0], [0.0, 0.0, 11.782]], "sites_fractional": [["O", 0.3286, 0.1953, 0.8301], ["O", 0.9605, 0.0499, 0.6922], ["O", 0.2597, 0.7686, 0.1553], ["Si", 0.6131, 0.2814, 0.4014], ["Si", 0.0105, 0.5746, 0.9988], ["Al", 0.0354, 0.4042, 0.3216], ["Al", 0.5119, 0.898, 0.9487], ["O", 0.3719, 0.431, 0.3488], ["O", 0.1419, 0.9459, 0.5674], ["O", 0.6591, 0.8733, 0.9326], ["Al", 0.6443, 0.106, 0.7218], ["Al", 0.3382, 0.4905, 0.6892], ["Si", 0.5422, 0.891, 0.6167], ["Si", 0.7712, 0.5332, 0.787], ["O", 0.4557, 0.4172, 0.6261], ["O", 0.4907, 0.6214, 0.4774], ["Al", 0.9066, 0.7231, 0.7997], ["O", 0.6545, 0.4874, 0.7383], ["Al", 0.7237, 0.2026, 0.9623], ["O", 0.9364, 0.0421, 0.4442], ["O", 0.9349, 0.5043, 0.2987], ["Al", 0.5029, 0.4306, 0.2637], ["Al", 0.8714, 0.3152, 0.4871], ["O", 0.1613, 0.8778, 0.3298], ["Al", 0.2499, 0.7596, 0.2993], ["Al", 0.1438, 0.9586, 0.9881], ["Al", 0.171, 0.5841, 0.4857], ["Si", 0.3139, 0.3287, 0.8608], ["O", 0.9962, 0.8246, 0.4727], ["O", 0.3059, 0.5452, 0.5508], ["O", 0.8626, 0.8695, 0.838], ["O", 0.8701, 0.2269, 0.9734], ["Al", 0.5228, 0.4236, 0.9828], ["O", 0.7801, 0.869, 0.4554], ["O", 0.0114, 0.2678, 0.7901], ["O", 0.5683, 0.4129, 0.4199], ["O", 0.3064, 0.03, 0.2052], ["Al", 0.9708, 0.1398, 0.3321], ["O", 0.3267, 0.6595, 0.9738], ["O", 0.8982, 0.1243, 0.2063], ["O", 0.9067, 0.6049, 0.0825], ["O", 0.0293, 0.433, 0.9868], ["Al", 0.5589, 0.2441, 0.1182], ["Al", 0.4763, 0.0736, 0.522], ["Al", 0.2372, 0.4726, 0.3082], ["Al", 0.3696, 0.7142, 0.5252], ["O", 0.3299, 0.0705, 0.5385], ["Si", 0.5079, 0.6801, 0.3472], ["O", 0.7529, 0.664, 0.8434], ["O", 0.8444, 0.0067, 0.0435], ["O", 0.261, 0.3529, 0.983], ["O", 0.4611, 0.0078, 0.865], ["O", 0.5874, 0.2877, 0.2634], ["O", 0.4495, 0.3765, 0.8557], ["Al", 0.9684, 0.1124, 0.0624], ["O", 0.8457, 0.6581, 0.4863], ["Al", 0.5542, 0.3759, 0.7317], ["Al", 0.4454, 0.4736, 0.4856], ["Si", 0.0176, 0.1831, 0.6871], ["O", 0.7431, 0.2688, 0.4379], ["O", 0.8662, 0.6004, 0.6964], ["O", 0.1674, 0.8176, 0.9597], ["O", 0.0473, 0.6203, 0.5687], ["O", 0.5324, 0.1899, 0.4597], ["O", 0.6097, 0.7652, 0.3338], ["Al", 0.6447, 0.7672, 0.824], ["O", 0.921, 0.2169, 0.5895], ["O", 0.8401, 0.4397, 0.8552], ["O", 0.7137, 0.0869, 0.8594], ["O", 0.08, 0.9972, 0.1157], ["O", 0.0171, 0.8056, 0.7162], ["O", 0.1067, 0.0799, 0.3394], ["Si", 0.9155, 0.5746, 0.5672], ["O", 0.6386, 0.8284, 0.6899], ["O", 0.4974, 0.7643, 0.8722], ["O", 0.2184, 0.7319, 0.5311], ["Al", 0.7765, 0.9621, 0.921], ["Al", 0.0912, 0.7862, 0.5868], ["O", 0.1468, 0.4009, 0.2098], ["O", 0.8882, 0.7497, 0.2896], ["Al", 0.9062, 0.622, 0.2249], ["O", 0.6762, 0.1472, 0.0948], ["O", 0.6107, 0.2455, 0.7256], ["O", 0.1387, 0.4458, 0.4236], ["O", 0.9913, 0.6385, 0.8818], ["O", 0.1431, 0.1586, 0.6361], ["Al", 0.8646, 0.0696, 0.5705], ["Al", 0.6585, 0.8979, 0.3751], ["O", 0.2519, 0.3967, 0.7598], ["Si", 0.3381, 0.0616, 0.85], ["Al", 0.0707, 0.9565, 0.4304], ["Al", 0.7672, 0.0566, 0.1695], ["Al", 0.1696, 0.997, 0.2338], ["O", 0.7331, 0.0575, 0.6176], ["O", 0.5542, 0.9408, 0.4815], ["O", 0.5287, 0.5651, 0.948], ["Si", 0.382, 0.0385, 0.0949], ["Al", 0.9397, 0.3375, 0.9007], ["O", 0.0451, 0.0152, 0.8966], ["O", 0.3888, 0.6032, 0.7666], ["Al", 0.138, 0.3459, 0.0645], ["O", 0.6919, 0.9923, 0.2721], ["O", 0.8988, 0.4451, 0.5426], ["O", 0.385, 0.7542, 0.3684], ["O", 0.4579, 0.926, 0.0792], ["O", 0.5121, 0.5802, 0.2561], ["Al", 0.9882, 0.938, 0.7874], ["Si", 0.4312, 0.6412, 0.8898], ["O", 0.2814, 0.0319, 0.9792], ["O", 0.6272, 0.3157, 0.9845], ["O", 0.4287, 0.8163, 0.6123], ["Si", 0.2201, 0.718, 0.0363], ["O", 0.5224, 0.0251, 0.6624], ["O", 0.9679, 0.2827, 0.3733], ["Si", 0.8723, 0.7776, 0.423], ["Si", 0.2256, 0.0467, 0.6211], ["O", 0.2622, 0.0037, 0.7489], ["O", 0.4801, 0.3883, 0.1202], ["O", 0.4448, 0.1567, 0.0825], ["O", 0.0721, 0.2184, 0.0656], ["O", 0.2061, 0.6195, 0.3356], ["O", 0.1283, 0.6156, 0.0586]]}, "structure_after_r2scan": {"lattice_angstrom": [[11.79, 0.099, -0.102], [0.099, 11.65, -0.092], [-0.102, -0.092, 11.836]], "sites_fractional": [["O", 0.3268, 0.1963, 0.8295], ["O", 0.9598, 0.0479, 0.688], ["O", 0.2658, 0.7637, 0.1556], ["Si", 0.613, 0.2775, 0.401], ["Si", 0.013, 0.5761, 0.9981], ["Al", 0.0342, 0.4053, 0.3195], ["Al", 0.5134, 0.8985, 0.9507], ["O", 0.3735, 0.4295, 0.3488], ["O", 0.1436, 0.9467, 0.5655], ["O", 0.6603, 0.872, 0.9343], ["Al", 0.6475, 0.1069, 0.7227], ["Al", 0.3374, 0.4892, 0.6873], ["Si", 0.5415, 0.8927, 0.618], ["Si", 0.7713, 0.5334, 0.7838], ["O", 0.455, 0.4126, 0.6262], ["O", 0.4921, 0.6206, 0.4821], ["Al", 0.9086, 0.7216, 0.7974], ["O", 0.6533, 0.4907, 0.7335], ["Al", 0.7223, 0.2006, 0.9636], ["O", 0.9377, 0.0435, 0.4407], ["O", 0.9359, 0.5098, 0.2953], ["Al", 0.5027, 0.4299, 0.2653], ["Al", 0.8706, 0.314, 0.4836], ["O", 0.1626, 0.8761, 0.3277], ["Al", 0.2518, 0.7563, 0.2981], ["Al", 0.1439, 0.9591, 0.9869], ["Al", 0.1708, 0.5836, 0.4847], ["Si", 0.3117, 0.3317, 0.8602], ["O", 0.9977, 0.8255, 0.471], ["O", 0.3074, 0.5432, 0.5489], ["O", 0.8631, 0.8685, 0.8356], ["O", 0.8679, 0.226, 0.976], ["Al", 0.5214, 0.4242, 0.985], ["O", 0.7815, 0.8781, 0.461], ["O", 0.0075, 0.2648, 0.7924], ["O", 0.5706, 0.4112, 0.4226], ["O", 0.305, 0.0314, 0.2038], ["Al", 0.9712, 0.1403, 0.331], ["O", 0.3306, 0.6542, 0.9723], ["O", 0.8976, 0.125, 0.2053], ["O", 0.9115, 0.6138, 0.0811], ["O", 0.0261, 0.4322, 0.9885], ["Al", 0.558, 0.2433, 0.1177], ["Al", 0.4745, 0.077, 0.5256], ["Al", 0.2368, 0.4687, 0.3083], ["Al", 0.369, 0.714, 0.5278], ["O", 0.3289, 0.0747, 0.543], ["Si", 0.5097, 0.6803, 0.354], ["O", 0.7547, 0.6644, 0.8426], ["O", 0.8456, 0.0026, 0.0452], ["O", 0.258, 0.3548, 0.9816], ["O", 0.4606, 0.0079, 0.8669], ["O", 0.5853, 0.2845, 0.2638], ["O", 0.4472, 0.3782, 0.8567], ["Al", 0.9672, 0.1113, 0.0625], ["O", 0.8438, 0.6639, 0.4873], ["Al", 0.5541, 0.3786, 0.7343], ["Al", 0.4466, 0.4715, 0.4872], ["Si", 0.0145, 0.1824, 0.6863], ["O", 0.7443, 0.2607, 0.434], ["O", 0.8663, 0.5994, 0.6945], ["O", 0.1729, 0.8168, 0.9597], ["O", 0.0465, 0.619, 0.5662], ["O", 0.531, 0.1894, 0.4592], ["O", 0.61, 0.7666, 0.3426], ["Al", 0.6443, 0.7666, 0.8236], ["O", 0.9194, 0.2172, 0.5874], ["O", 0.8382, 0.438, 0.8528], ["O", 0.7149, 0.0839, 0.86], ["O", 0.0803, 0.9946, 0.1148], ["O", 0.0177, 0.8047, 0.7148], ["O", 0.1077, 0.0804, 0.3387], ["Si", 0.9144, 0.5764, 0.5651], ["O", 0.6388, 0.8282, 0.6908], ["O", 0.498, 0.7646, 0.8715], ["O", 0.2179, 0.7306, 0.5335], ["Al", 0.7775, 0.9587, 0.9221], ["Al", 0.0912, 0.7872, 0.587], ["O", 0.1454, 0.398, 0.2092], ["O", 0.8817, 0.7557, 0.2904], ["Al", 0.9048, 0.628, 0.2226], ["O", 0.6752, 0.1434, 0.0936], ["O", 0.6142, 0.2479, 0.7333], ["O", 0.1393, 0.4442, 0.4215], ["O", 0.9941, 0.6368, 0.8802], ["O", 0.1409, 0.1606, 0.638], ["Al", 0.8622, 0.0673, 0.5651], ["Al", 0.658, 0.9026, 0.3789], ["O", 0.2501, 0.4001, 0.7585], ["Si", 0.3367, 0.0618, 0.8509], ["Al", 0.0728, 0.9564, 0.4282], ["Al", 0.768, 0.0535, 0.17], ["Al", 0.1704, 0.9958, 0.2333], ["O", 0.7332, 0.0607, 0.6167], ["O", 0.5525, 0.9431, 0.4841], ["O", 0.5337, 0.5648, 0.9464], ["Si", 0.3799, 0.0396, 0.0948], ["Al", 0.9369, 0.3352, 0.903], ["O", 0.042, 0.0152, 0.897], ["O", 0.391, 0.603, 0.764], ["Al", 0.1371, 0.3443, 0.0635], ["O", 0.6941, 0.9917, 0.2733], ["O", 0.8937, 0.4469, 0.5366], ["O", 0.3849, 0.7535, 0.3722], ["O", 0.4576, 0.9255, 0.0796], ["O", 0.5163, 0.5797, 0.2614], ["Al", 0.9859, 0.9383, 0.7857], ["Si", 0.434, 0.6409, 0.8879], ["O", 0.28, 0.0338, 0.9784], ["O", 0.6255, 0.3146, 0.9874], ["O", 0.428, 0.8195, 0.6129], ["Si", 0.2248, 0.715, 0.0354], ["O", 0.5232, 0.0289, 0.6652], ["O", 0.9667, 0.285, 0.3712], ["Si", 0.8713, 0.7826, 0.4243], ["Si", 0.2252, 0.0478, 0.6224], ["O", 0.2613, 0.0023, 0.7494], ["O", 0.4799, 0.3906, 0.1208], ["O", 0.442, 0.1583, 0.0838], ["O", 0.0716, 0.2162, 0.0633], ["O", 0.2061, 0.6179, 0.3357], ["O", 0.1335, 0.6132, 0.0557]]}, "run_times": ["r²SCAN and HSE06 on the channel's crystal in our DFT code (8 atoms): 44 s on 16 vCPUs (Intel Xeon).", "melt and quench of the insulator on the channel with PET-MAD, 10 runs (255 atoms): 656 to 3,814 s each on 16 vCPUs (AMD EPYC, Intel Xeon).", "r²SCAN relaxation of the stack in our DFT code, 10 runs (255 atoms): 214 to 877 s each on 16 vCPUs (AMD EPYC, Intel Xeon).", "melt, quench and vibrations of the glass with PET-MAD, on its energy's gradient, 6 runs (122 atoms): 3,114 to 6,176 s each on 4 vCPUs (AMD EPYC, Intel Xeon).", "r²SCAN relaxation of the glass in our DFT code, 6 runs (122 atoms): 150 to 490 s each on 16 vCPUs (AMD EPYC, Intel Xeon).", "levels of the glass in our DFT code, once with HSE06 and twice with dielectric-dependent PBE0, 6 runs (122 atoms): 171 to 415 s each on 16 vCPUs (AMD EPYC, Intel Xeon)."]}